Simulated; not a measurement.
{"formula": "InP", "space_group": "F-43m", "property": "the electronic and static permittivities, Born charges and optical vibrations at Γ", "method": {"name": "the dielectric response, starting from the crystal as relaxed in r²SCAN", "program": "our DFT code", "run_in": "r²SCAN", "as_run": ["Our DFT code calculated the response to a field and the vibrations at Γ by perturbation theory in r²SCAN, for the relaxed crystal. The k-mesh may be coarse for the vibrations. It wasn't refined further, since a small error in their forces would change the static permittivity by under 4%."], "by_quantity": ["birefringence: r²SCAN, of the electrons alone, at long wavelengths; in size", "refractive index: r²SCAN, of the electrons alone, at long wavelengths"], "in_general": "Perturbation theory gives the electronic permittivity and, except in most magnets, the Born charges. Where it can't take the ground state's functional, another stands in. Harmonic vibrations give the ions' part. Against measurements, r²SCAN's electronic permittivity was typically 5% off (HSE06's 2%), at worst 31% high or 66% low, and the top frequency 3%. Across 120 crystals, r²SCAN's static permittivity was typically 4% off below 20, and 21% above. Our DFT code gives the electrons' response and force constants. A repeat uses VASP. Our own scripts take slopes where runs give only forces or Berry phases, impose symmetry and sum rules, find the modes, and apply Gonze and Lee's formulas.", "caveats": ["In our tests r²SCAN's ε∞ was 7% above measurement in GaAs, but 29% in Cu₂O, whose band edge has d states."]}, "notes": ["Our DFT code calculated the response to a field and the vibrations at Γ by perturbation theory in r²SCAN, for the relaxed crystal. The k-mesh may be coarse for the vibrations. It wasn't refined further, since a small error in their forces would change the static permittivity by under 4%."], "caution": "Some of these results are doubtful; see the notes after them.", "values": {"electronic_permittivity": 9.73, "static_permittivity": 12.7, "refractive_index": 3.119, "birefringence": 0, "lowest_optical_vibration_at_Γ_in_cm⁻¹": 296, "highest_vibration_at_Γ_without_the_longitudinal_shift_in_cm⁻¹": 296, "highest_vibration_at_Γ_with_the_longitudinal_shift_in_cm⁻¹": 338}, "structure": {"cell": {"a": 5.907}, "sites": [["In", "4a", 0, 0, 0], ["P", "4c", 0.25, 0.25, 0.25]], "relaxed_in": "r²SCAN", "starting_structure": "a measured one from the Crystallography Open Database"}, "notes_on_the_results": {"notes": ["Electronic permittivity ε∞, with the ions held: 9.73. Well below the gap and above the vibrations, the mean gives a refractive index of 3.119. In r²SCAN, whose gaps are usually too narrow, the least direct gap is only 1.03 eV, so the index and the figures that follow from it may be too large. In our tests r²SCAN's ε∞ was 7% above measurement in GaAs, but 29% in Cu₂O, whose band edge has d states.", "Born charges in e, as means over directions: In +2.58, P −2.58.", "Static permittivity, with the ions free and the cell held: 12.7. The ions' part comes from the vibration at 296 cm⁻¹, whose kinetic energy is 79% P and 21% In.", "Optical vibrations at Γ, without the longitudinal shift, in cm⁻¹: 296* (×3). Those marked * are infrared-active. With the field that a long polar wave brings, the highest frequency in any direction is 338 cm⁻¹."], "on_the_method": {"caveats": ["In r²SCAN, whose gaps are usually too narrow, the least direct gap is only 1.03 eV, so the index and the figures that follow from it may be too large."]}}, "run_times": {"this_calculation": ["Our DFT code, r²SCAN DFPT Γ-point phonons, permittivity and Born charges with their ground state (2 atoms, 432 k-points, 4,056-point non-uniform k-mesh for the field's response in a reduced basis): 3.7 min on 4 vCPUs (Intel Xeon)."]}}